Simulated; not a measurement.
{"series": "Guests on Se's site in InSe (R3m)", "what_changes": "the guest", "about": "These values are gathered from the members' own records, and the series may have further members that aren't given here. A pair of members is compared in the methods that have both. The methods disagree on it if two put it in opposite orders, each by more than any stated margin, and it's otherwise too close to tell if one is within that margin. Signs are counted likewise. A percentage is null where the mean size is within the margin. Agreement between methods doesn't show that they're right.", "quantities": [{"quantity": "the donor level, at which it stops being positive, in eV below the conduction-band bottom", "methods_and_checks": ["Each member is one guest atom in a supercell at one k-point, corrected for the cell's size, and usually by a larger cell in r²SCAN, which in narrow gaps has four. With VASP its structures were searched for in PBEsol and relaxed in r²SCAN, with rVV10 where that is named. The hybrids HSE06 and DD-RSH-CAM, in our DFT code, start mainly from those and from each other's, and r²SCAN's levels are set against HSE06's band edges, so the three aren't independent. Spin–orbit coupling is left out. Where an element has several sites, members may be on different ones. A value that isn't settled is left out, and the members' own records have further doubts. On 104 measured levels r²SCAN was 14% of the gap off on average, which passed our mark. It missed on 3d metals on a site and in Ge. On 105 measured levels HSE06 was 13% of the gap off on average, which passed our mark. It missed on 3d metals on a site, on interstitials and in Ge. On 98 measured levels DD-RSH-CAM was 16% of the gap off on average, which passed our mark. It missed on 3d metals on a site, on interstitials, in Ge, on single acceptors, on interstitial hydrogen and on 3d metals. The tests of the method as it's run here weren't blind: the calculation, and our rules for which values count, were refined after results on those cases had been seen, though nothing was fitted to them. In earlier blind tests against measurement, all three passed our mark on hydrogen and missed it on single donors, and r²SCAN passed it on 3d metals and missed it on single acceptors. A level in the gap is never negative, so the tally of signs says nothing here."], "members": [{"member": "H", "note": "It is (+1/−1) in each method.", "r²SCAN+rVV10": 0.48, "HSE06": 0.39, "DD-RSH-CAM": 0.57}, {"member": "B", "note": "It was also given starting structures that our other runs suggested, which other members may have lacked.", "r²SCAN+rVV10": 1.13, "HSE06": 0.98, "DD-RSH-CAM": 1.12}, {"member": "C", "note": "None is counted, though there may be one, in each method."}, {"member": "N", "note": "None was found in each method."}, {"member": "O", "note": "None was found in each method."}, {"member": "F", "note": "It is (+1/−1) in each method.", "r²SCAN+rVV10": 0.31, "HSE06": 0.23, "DD-RSH-CAM": 0.44}, {"member": "Si", "note": "None is counted, though there may be one, in each method."}, {"member": "P", "note": "None was found in r²SCAN+rVV10 and HSE06. It isn't settled in DD-RSH-CAM."}, {"member": "S", "note": "None was found in each method."}, {"member": "Cl", "note": "It is (+1/−1) in DD-RSH-CAM. A hydrogen-like model gives it in r²SCAN+rVV10 and HSE06.", "r²SCAN+rVV10": 0.02, "HSE06": 0.02, "DD-RSH-CAM": 0.09}, {"member": "Ge", "note": "None is counted, though there may be one, in each method."}, {"member": "As", "note": "None was found in r²SCAN+rVV10 and HSE06. It isn't settled in DD-RSH-CAM."}, {"member": "Br", "note": "A hydrogen-like model gives it in each method.", "r²SCAN+rVV10": 0.02, "HSE06": 0.02, "DD-RSH-CAM": 0.02}, {"member": "Sn", "note": "It is (+2/0) in HSE06 and DD-RSH-CAM. It isn't settled in r²SCAN+rVV10.", "HSE06": 1.0, "DD-RSH-CAM": 1.13}, {"member": "Sb", "note": "None was found in r²SCAN+rVV10 and HSE06. It isn't settled in DD-RSH-CAM."}, {"member": "Te", "note": "None was found in each method."}, {"member": "I", "note": "A hydrogen-like model gives it in each method.", "r²SCAN+rVV10": 0.02, "HSE06": 0.02, "DD-RSH-CAM": 0.02}, {"member": "Bi", "note": "None was found in r²SCAN+rVV10 and HSE06. It isn't settled in DD-RSH-CAM."}], "agreement": {"margin": 0.05, "all methods": {"on_each_member's_sign": {"agree": 4, "disagree": 0, "too_close_to_tell": 3}, "on_each_pair's_order": {"agree": 17, "disagree": 0, "too_close_to_tell": 4}}, "DD-RSH-CAM against HSE06": {"on_each_member's_sign": {"agree": 4, "disagree": 0, "too_close_to_tell": 3}, "on_each_pair's_order": {"agree": 17, "disagree": 0, "too_close_to_tell": 4}, "mean_difference": 0.104, "mean_absolute_difference_as_percent_of_the_mean_size": 27.4, "mean_absolute_difference_in_changes_between_members_as_percent_of_their_mean_size": 20.3}, "r²SCAN+rVV10 against HSE06": {"on_each_member's_sign": {"agree": 3, "disagree": 0, "too_close_to_tell": 3}, "on_each_pair's_order": {"agree": 12, "disagree": 0, "too_close_to_tell": 3}, "mean_difference": 0.0533, "mean_absolute_difference_as_percent_of_the_mean_size": 19.3, "mean_absolute_difference_in_changes_between_members_as_percent_of_their_mean_size": 18.0}}}, {"quantity": "the acceptor level, at which it turns negative, in eV above the valence-band top", "methods_and_checks": ["Each member is one guest atom in a supercell at one k-point, corrected for the cell's size, and usually by a larger cell in r²SCAN, which in narrow gaps has four. With VASP its structures were searched for in PBEsol and relaxed in r²SCAN, with rVV10 where that is named. The hybrids HSE06 and DD-RSH-CAM, in our DFT code, start mainly from those and from each other's, and r²SCAN's levels are set against HSE06's band edges, so the three aren't independent. Spin–orbit coupling is left out. Where an element has several sites, members may be on different ones. A value that isn't settled is left out, and the members' own records have further doubts. On 104 measured levels r²SCAN was 14% of the gap off on average, which passed our mark. It missed on 3d metals on a site and in Ge. On 105 measured levels HSE06 was 13% of the gap off on average, which passed our mark. It missed on 3d metals on a site, on interstitials and in Ge. On 98 measured levels DD-RSH-CAM was 16% of the gap off on average, which passed our mark. It missed on 3d metals on a site, on interstitials, in Ge, on single acceptors, on interstitial hydrogen and on 3d metals. The tests of the method as it's run here weren't blind: the calculation, and our rules for which values count, were refined after results on those cases had been seen, though nothing was fitted to them. In earlier blind tests against measurement, all three passed our mark on hydrogen and missed it on single donors, and r²SCAN passed it on 3d metals and missed it on single acceptors. A level in the gap is never negative, so the tally of signs says nothing here."], "members": [{"member": "H", "note": "It is (+1/−1) in each method.", "r²SCAN+rVV10": 0.68, "HSE06": 0.75, "DD-RSH-CAM": 0.88}, {"member": "B", "note": "It was also given starting structures that our other runs suggested, which other members may have lacked.", "r²SCAN+rVV10": 0.38, "HSE06": 0.34, "DD-RSH-CAM": 0.49}, {"member": "C", "note": "It isn't settled in r²SCAN+rVV10.", "HSE06": 0.25, "DD-RSH-CAM": 0.36}, {"member": "N", "note": "It is probably shallower than is given in r²SCAN+rVV10.", "r²SCAN+rVV10": 0.17, "HSE06": 0.3, "DD-RSH-CAM": 0.55}, {"member": "O", "note": "None was found in each method."}, {"member": "F", "note": "It is (+1/−1) in each method.", "r²SCAN+rVV10": 0.84, "HSE06": 0.91, "DD-RSH-CAM": 1.01}, {"member": "Si", "note": "A spread carrier makes it less sure in HSE06. It isn't settled in r²SCAN+rVV10.", "HSE06": 0.58, "DD-RSH-CAM": 0.7}, {"member": "P", "note": "It is probably shallower than is given in r²SCAN+rVV10. A spread carrier makes it less sure in HSE06. It isn't settled in DD-RSH-CAM.", "r²SCAN+rVV10": 0.06, "HSE06": 0.15}, {"member": "S", "note": "None was found in each method."}, {"member": "Cl", "note": "It is (+1/−1) in DD-RSH-CAM. None was found in r²SCAN+rVV10 and HSE06.", "DD-RSH-CAM": 1.35}, {"member": "Ge", "note": "It isn't settled in r²SCAN+rVV10.", "HSE06": 0.65, "DD-RSH-CAM": 0.78}, {"member": "As", "note": "It is probably shallower than is given in r²SCAN+rVV10. A spread carrier makes it less sure in HSE06. It isn't settled in DD-RSH-CAM.", "r²SCAN+rVV10": 0.04, "HSE06": 0.15}, {"member": "Br", "note": "None was found in each method."}, {"member": "Sn", "note": "It isn't settled in r²SCAN+rVV10.", "HSE06": 0.75, "DD-RSH-CAM": 0.87}, {"member": "Sb", "note": "A spread carrier makes it less sure in HSE06. It isn't settled in DD-RSH-CAM.", "r²SCAN+rVV10": 0.15, "HSE06": 0.27}, {"member": "Te", "note": "None was found in each method."}, {"member": "I", "note": "None was found in each method."}, {"member": "Bi", "note": "A spread carrier makes it less sure in HSE06. It isn't settled in DD-RSH-CAM.", "r²SCAN+rVV10": 0.11, "HSE06": 0.22}], "agreement": {"margin": 0.05, "all methods": {"on_each_member's_sign": {"agree": 11, "disagree": 0, "too_close_to_tell": 1}, "on_each_pair's_order": {"agree": 43, "disagree": 1, "too_close_to_tell": 6}}, "DD-RSH-CAM against HSE06": {"on_each_member's_sign": {"agree": 8, "disagree": 0}, "on_each_pair's_order": {"agree": 25, "disagree": 0, "too_close_to_tell": 3}, "mean_difference": 0.139, "mean_absolute_difference_as_percent_of_the_mean_size": 24.5, "mean_absolute_difference_in_changes_between_members_as_percent_of_their_mean_size": 15.8}, "r²SCAN+rVV10 against HSE06": {"on_each_member's_sign": {"agree": 7, "disagree": 0, "too_close_to_tell": 1}, "on_each_pair's_order": {"agree": 23, "disagree": 0, "too_close_to_tell": 5}, "mean_difference": -0.0825, "mean_absolute_difference_as_percent_of_the_mean_size": 23.9, "mean_absolute_difference_in_changes_between_members_as_percent_of_their_mean_size": 18.1}}}, {"quantity": "formation energy from the elements at 0 K, with the Fermi level in mid-gap, in eV", "methods_and_checks": ["The guest comes from its element at 0 K, and any atom that it replaces returns to its own, so no compound limits their chemical potentials. The Fermi level is in the middle of HSE06's gap, and each method has its own lowest charge there. The elements have r²SCAN's structures and magnetic orders in each method, but for weak moments and moves worth under 0.05 eV, and any change that r²SCAN found in a larger supercell is added in each. Unless it's noted otherwise, the r²SCAN and rev-vdW-DF2 values are VASP's, shifted by our DFT code's difference from it on single points in r²SCAN. The HSE06 value comes from the same code and supercells as its levels, with no dispersion forces. The rev-vdW-DF2 value comes from single points in VASP on r²SCAN's structures and spins, at each charge within 0.5 eV of the lowest in r²SCAN. HSE06's and rev-vdW-DF2's formation energies haven't been checked against measurements."], "members": [{"member": "H", "r²SCAN+rVV10": 2.91, "HSE06": 2.74, "rev-vdW-DF2": 2.57}, {"member": "B", "note": "It was also given starting structures that our other runs suggested, which other members may have lacked.", "r²SCAN+rVV10": 4.36, "HSE06": 4.32, "rev-vdW-DF2": 3.98}, {"member": "C", "r²SCAN+rVV10": 4.94, "HSE06": 5.05, "rev-vdW-DF2": 4.78}, {"member": "N", "r²SCAN+rVV10": 2.7, "HSE06": 2.96, "rev-vdW-DF2": 2.48}, {"member": "O", "r²SCAN+rVV10": -0.93, "HSE06": -0.75, "rev-vdW-DF2": -1.11}, {"member": "F", "r²SCAN+rVV10": -1.38, "HSE06": -1.32, "rev-vdW-DF2": -1.51}, {"member": "Si", "note": "The charge in mid-gap is −1 in r²SCAN+rVV10, 0 in HSE06, −1 in rev-vdW-DF2.", "r²SCAN+rVV10": 3.37, "HSE06": 3.43, "rev-vdW-DF2": 3.01}, {"member": "P", "r²SCAN+rVV10": 1.55, "HSE06": 1.57, "rev-vdW-DF2": 1.36}, {"member": "S", "r²SCAN+rVV10": -0.06, "HSE06": -0.03, "rev-vdW-DF2": -0.12}, {"member": "Cl", "r²SCAN+rVV10": -0.13, "HSE06": 0.08, "rev-vdW-DF2": -0.21}, {"member": "Ge", "note": "The charge in mid-gap is −1 in r²SCAN+rVV10, 0 in HSE06, −1 in rev-vdW-DF2.", "r²SCAN+rVV10": 3.0, "HSE06": 2.99, "rev-vdW-DF2": 2.59}, {"member": "As", "r²SCAN+rVV10": 1.41, "HSE06": 1.45, "rev-vdW-DF2": 1.24}, {"member": "Br", "r²SCAN+rVV10": 0.39, "HSE06": 0.4, "rev-vdW-DF2": 0.34}, {"member": "Sn", "HSE06": 3.04}, {"member": "Sb", "r²SCAN+rVV10": 1.84, "HSE06": 1.86, "rev-vdW-DF2": 1.7}, {"member": "Te", "r²SCAN+rVV10": 0.52, "HSE06": 0.52, "rev-vdW-DF2": 0.51}, {"member": "I", "r²SCAN+rVV10": 0.9, "HSE06": 0.93, "rev-vdW-DF2": 0.82}, {"member": "Bi", "r²SCAN+rVV10": 2.01, "HSE06": 2.06, "rev-vdW-DF2": 1.81}], "agreement": {"margin": 0.1, "all methods": {"on_each_member's_sign": {"agree": 15, "disagree": 0, "too_close_to_tell": 2}, "on_each_pair's_order": {"agree": 132, "disagree": 1, "too_close_to_tell": 3}}, "r²SCAN+rVV10 against HSE06": {"on_each_member's_sign": {"agree": 15, "disagree": 0, "too_close_to_tell": 2}, "on_each_pair's_order": {"agree": 132, "disagree": 1, "too_close_to_tell": 3}, "mean_difference": -0.0506, "mean_absolute_difference_as_percent_of_the_mean_size": 4.0, "mean_absolute_difference_in_changes_between_members_as_percent_of_their_mean_size": 5.1}, "rev-vdW-DF2 against HSE06": {"on_each_member's_sign": {"agree": 15, "disagree": 0, "too_close_to_tell": 2}, "on_each_pair's_order": {"agree": 132, "disagree": 0, "too_close_to_tell": 4}, "mean_difference": -0.236, "mean_absolute_difference_as_percent_of_the_mean_size": 12.4, "mean_absolute_difference_in_changes_between_members_as_percent_of_their_mean_size": 7.5}}}, {"quantity": "its charge with the Fermi level in mid-gap", "methods_and_checks": ["Each member is one guest atom in a supercell at one k-point, corrected for the cell's size, and usually by a larger cell in r²SCAN, which in narrow gaps has four. With VASP its structures were searched for in PBEsol and relaxed in r²SCAN, with rVV10 where that is named. The hybrids HSE06 and DD-RSH-CAM, in our DFT code, start mainly from those and from each other's, and r²SCAN's levels are set against HSE06's band edges, so the three aren't independent. Spin–orbit coupling is left out. Where an element has several sites, members may be on different ones. A value that isn't settled is left out, and the members' own records have further doubts. On 104 measured levels r²SCAN was 14% of the gap off on average, which passed our mark. It missed on 3d metals on a site and in Ge. On 105 measured levels HSE06 was 13% of the gap off on average, which passed our mark. It missed on 3d metals on a site, on interstitials and in Ge. On 98 measured levels DD-RSH-CAM was 16% of the gap off on average, which passed our mark. It missed on 3d metals on a site, on interstitials, in Ge, on single acceptors, on interstitial hydrogen and on 3d metals. The tests of the method as it's run here weren't blind: the calculation, and our rules for which values count, were refined after results on those cases had been seen, though nothing was fitted to them. In earlier blind tests against measurement, all three passed our mark on hydrogen and missed it on single donors, and r²SCAN passed it on 3d metals and missed it on single acceptors. In the tallies, a charge of 0 or two equal charges count as too close to tell."], "members": [{"member": "H", "r²SCAN+rVV10": 1.0, "HSE06": 1.0, "DD-RSH-CAM": 1.0}, {"member": "B", "note": "It was also given starting structures that our other runs suggested, which other members may have lacked.", "r²SCAN+rVV10": -1.0, "HSE06": -1.0, "DD-RSH-CAM": -1.0}, {"member": "C", "r²SCAN+rVV10": -1.0, "HSE06": -1.0, "DD-RSH-CAM": -1.0}, {"member": "N", "r²SCAN+rVV10": -1.0, "HSE06": -1.0, "DD-RSH-CAM": -1.0}, {"member": "O", "r²SCAN+rVV10": 0.0, "HSE06": 0.0, "DD-RSH-CAM": 0.0}, {"member": "F", "r²SCAN+rVV10": 1.0, "HSE06": 1.0, "DD-RSH-CAM": 1.0}, {"member": "Si", "r²SCAN+rVV10": -1.0, "HSE06": 0.0, "DD-RSH-CAM": -1.0}, {"member": "P", "r²SCAN+rVV10": -1.0, "HSE06": -1.0}, {"member": "S", "r²SCAN+rVV10": 0.0, "HSE06": 0.0, "DD-RSH-CAM": 0.0}, {"member": "Cl", "r²SCAN+rVV10": 1.0, "HSE06": 1.0, "DD-RSH-CAM": 1.0}, {"member": "Ge", "r²SCAN+rVV10": -1.0, "HSE06": 0.0, "DD-RSH-CAM": 0.0}, {"member": "As", "r²SCAN+rVV10": -1.0, "HSE06": -1.0}, {"member": "Br", "r²SCAN+rVV10": 1.0, "HSE06": 1.0, "DD-RSH-CAM": 1.0}, {"member": "Sn", "HSE06": 0.0, "DD-RSH-CAM": 0.0}, {"member": "Sb", "r²SCAN+rVV10": -1.0, "HSE06": -1.0}, {"member": "Te", "r²SCAN+rVV10": 0.0, "HSE06": 0.0, "DD-RSH-CAM": 0.0}, {"member": "I", "r²SCAN+rVV10": 1.0, "HSE06": 1.0, "DD-RSH-CAM": 1.0}, {"member": "Bi", "r²SCAN+rVV10": -1.0, "HSE06": -1.0}], "agreement": {"all methods": {"on_each_member's_sign": {"agree": 12, "disagree": 0, "too_close_to_tell": 6}, "on_each_pair's_order": {"agree": 89, "disagree": 0, "too_close_to_tell": 60}}, "r²SCAN+rVV10 against HSE06": {"on_each_member's_sign": {"agree": 12, "disagree": 0, "too_close_to_tell": 5}, "on_each_pair's_order": {"agree": 81, "disagree": 0, "too_close_to_tell": 55}, "mean_difference": -0.118, "mean_absolute_difference_as_percent_of_the_mean_size": 16.7, "mean_absolute_difference_in_changes_between_members_as_percent_of_their_mean_size": 23.1}, "DD-RSH-CAM against HSE06": {"on_each_member's_sign": {"agree": 8, "disagree": 0, "too_close_to_tell": 6}, "on_each_pair's_order": {"agree": 60, "disagree": 0, "too_close_to_tell": 31}, "mean_difference": -0.0714, "mean_absolute_difference_as_percent_of_the_mean_size": 12.5, "mean_absolute_difference_in_changes_between_members_as_percent_of_their_mean_size": 16.7}}}, {"quantity": "the distance from the guest to its nearest atom at that charge, in Å", "methods_and_checks": ["It is VASP's, in the first supercell, after a search in PBEsol, and wasn't checked against measurement. Each functional relaxes from the last one's structure, and stops once it's predicted to gain under 8 meV more (16 in r²SCAN, after its first step), so distances may be a few hundredths of an Å off its own minimum, or still the last one's."], "members": [{"member": "H", "r²SCAN+rVV10": 2.03}, {"member": "B", "note": "It was also given starting structures that our other runs suggested, which other members may have lacked.", "r²SCAN+rVV10": 2.22}, {"member": "C", "r²SCAN+rVV10": 2.17}, {"member": "N", "r²SCAN+rVV10": 2.14}, {"member": "O", "r²SCAN+rVV10": 2.17}, {"member": "F", "r²SCAN+rVV10": 2.35}, {"member": "Si", "r²SCAN+rVV10": 2.55}, {"member": "P", "r²SCAN+rVV10": 2.53}, {"member": "S", "r²SCAN+rVV10": 2.55}, {"member": "Cl", "r²SCAN+rVV10": 2.7}, {"member": "Ge", "r²SCAN+rVV10": 2.6}, {"member": "As", "r²SCAN+rVV10": 2.61}, {"member": "Br", "r²SCAN+rVV10": 2.8}, {"member": "Sb", "r²SCAN+rVV10": 2.76}, {"member": "Te", "r²SCAN+rVV10": 2.81}, {"member": "I", "r²SCAN+rVV10": 2.95}, {"member": "Bi", "r²SCAN+rVV10": 2.84}]}]}